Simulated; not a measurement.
{"formula": "Nb5Ge3", "space_group": "I4/mcm", "property": "core-level shift in X-ray photoemission", "of": {"line": "Ge 3d", "reference": "germanium, in space group 227"}, "method": {"name": "r²SCAN without spin–orbit coupling, with a core electron lifted to the Fermi level on one atom in a supercell of 64 atoms, and the valence electrons relaxed (ΔSCF). Our own script subtracts the reference crystal's result", "program": "VASP 6.6.1, with our DFT code and pydefect 0.10.1 for a charged supercell's images", "known_error": "In our tests on 43 lines of metals it missed the measured shifts by 0.3 eV on average, and Pd's and Pt's in intermetallics were about 0.6 too high."}, "notes": ["The reference is counted from its valence band's top, so the shift is higher than it would be from its Fermi level, by up to its gap. The reference's hole is corrected for its periodic images, and that is subtracted with it.", "The sites of Ge are numbered as the structure lists them, and a value without a site is the mean over its atoms.", "A positive shift is a higher binding energy than the reference's. The initial-state part is from the level's depth in the ground state, and the screening part is positive where the hole is screened less well than in the reference. Satellites, vibrations and surfaces are left out.", "The level's depth is from the crystal's own cell, and the screening part from two runs of the supercell with the same settings, with the hole and without. There the hole's atom is a species of its own, and the others may have softer PAW files.", "The reference was calculated at its measured structure."], "structure": {"cell": {"a": 6.685, "c": 12.03}, "sites": [["Nb", "4c", 0, 0, 0], ["Nb", "16l", 0.1633, 0.6633, 0.1521], ["Ge", "4a", 0, 0, 0.25], ["Ge", "8h", 0.3656, 0.8656, 0]], "relaxed_in": "r²SCAN", "starting_structure": "a calculated one from the Materials Project"}, "values": {"binding_energy_from_the_fermi_level_eV": 28.75, "binding_energy_shift_eV": -0.61, "initial_state_part_eV": -0.38, "screening_part_eV": -0.23, "binding_energy_from_the_fermi_level_by_site_eV": {"Ge1": 28.79, "Ge2": 28.73}, "binding_energy_shift_by_site_eV": {"Ge1": -0.57, "Ge2": -0.63}, "initial_state_part_by_site_eV": {"Ge1": -0.37, "Ge2": -0.38}, "screening_part_by_site_eV": {"Ge1": -0.2, "Ge2": -0.25}, "counted_from": "the Fermi level", "reference_counted_from": "the valence band's top"}, "ground_state": {"method": "r²SCAN", "program": "our DFT code", "energy_above_hull_meV_per_atom": 0, "magnetic_order": "none"}, "run_times": {"this_property": ["Our DFT code, r²SCAN DFPT permittivity and Born charges with their ground state (2 atoms, 9×9×9 k-mesh, 12×12×12 non-uniform k-mesh for the field's response in a reduced basis): 34 s on 4 vCPUs (Intel Xeon).", "pydefect, image-charge correction: 2 s on 4 vCPUs (AMD EPYC).", "Its runs, timed or not, include those on its reference."]}}